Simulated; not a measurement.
{"formula": "Cs2Hg6S7", "space_group": "P4_2nm", "property": "an insulator's quasiparticle gap, as photoemission measures it", "method": {"name": "a repeat of G₀W₀, starting from the crystal as relaxed in r²SCAN+rVV10", "program": "VASP 6.6.1", "settings": {"start": "r²SCAN"}, "as_run": ["VASP couldn't repeat G₀W₀ from r²SCAN. Its runs for the basis gave no result. GW on this cell needed more memory than we give it."], "the_first_calculation_in_general": "One step of many-body perturbation theory corrects a starting functional's band edges for screened exchange and correlation. Excitons, phonons and spin–orbit coupling, which usually lower absorption edges, are left out. Started from r²SCAN it averaged 0.1 eV above 24 simple solids' measured gaps, and started from HSE06 0.3, scattering by 0.2. From r²SCAN, shallow filled d levels left gaps too narrow, by 1.4 eV in CuCl and 0.5 in ZnO, probably partly because our basis is incomplete. Our DFT code calculates the quasiparticle levels. Our own scripts extrapolate them in plane waves and k-points, interpolate the corrections onto the crystal's denser bands, and for heavy atoms may estimate spin–orbit coupling from its effect in r²SCAN."}, "structure": {"cell": {"a": 14.006, "c": 4.173}, "sites": [["Cs", "4c", 0.1694, 0.1694, 0], ["Hg", "4c", 0.4014, 0.4014, 0.1083], ["Hg", "8d", 0.0749, 0.652, 0.0085], ["S", "2a", 0, 0, 0.284], ["S", "4c", 0.3163, 0.3163, 0.5061], ["S", "8d", 0.0205, 0.3062, 0.5077]], "relaxed_in": "r²SCAN+rVV10", "starting_structure": "a measured one from the Crystallography Open Database"}, "values": {}, "notes_on_the_results": {"notes": ["VASP couldn't repeat G₀W₀ from r²SCAN. Its runs for the basis gave no result. GW on this cell needed more memory than we give it.", "On its main run's k-points VASP gives 1.48 eV and our DFT code 1.40. VASP's figure is set aside, since the two codes' PAW files differ in so small a basis."]}, "run_times": {"this_calculation": ["VASP, G₀W₀@r²SCAN quasiparticle energies with their ground state (30 atoms, 2 k-points, 2,040 bands, 100 eV screening cutoff): 48 min on 60 vCPUs (Intel Xeon).", "VASP, G₀W₀@r²SCAN quasiparticle energies with their ground state, out of memory (30 atoms, 2 k-points, 165 eV screening cutoff): 82 s on 60 vCPUs (Intel Xeon).", "Together these used 50 vCPU-hours."]}}